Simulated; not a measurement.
{"formula": "TlV3O6(SeO3)2", "space_group": "P6_3", "property": "relaxed structure and formation energy", "method": {"name": "r²SCAN+rVV10", "program": "our DFT code", "known_error": "On layered crystals in our tests, it missed measured formation enthalpies by 0.08 eV per atom and volumes by 1.9% on average. Its competing phases and elements may have used any of our builds. Put on one zero, their energies agreed within 0.13 meV per atom in nine of ten, but about one magnetic run in fifty ended in another state."}, "notes": ["A learned potential took the relaxation's first steps, and DFT finished it. No distortion of lower symmetry was looked for, except any that an order of spins or orbitals brings, so the crystal may be unstable against one.", "The values with spin–orbit coupling rest on a further run, with no atom moved. All the others leave it out. In our tests on six compounds, our DFT code and VASP differed by 0.01 eV per atom on average in the coupling's effect on the formation energy.", "The hull is built from a list of measured and predicted phases of these elements, in the same method. Most of those were relaxed by a learned potential and then loosely by DFT, which in a few left the potential's cell as it was.", "In our tests the cohesive energies of 22 transition metals missed by 0.4 eV per atom on average, and a compound carries its elements' errors in proportion.", "Without spin–orbit coupling, which lowers free atoms of Tl, Pb, Bi and Po, the cohesive energy is too high.", "A label such as Se1 counts that element's sites, in the structure's order.", "The formation energy is relative to hcp Tl, bcc V, trigonal Se and O₂ molecules.", "Our list of phases has no other structure of this formula, so none was compared.", "In our tests on thirteen oxides of pentavalent V, the gap in r²SCAN was from 13% narrower than the measured one to 30% wider, and more often wider."], "values": {"formation_energy_eV_per_atom": -1.857, "energy_above_hull_meV_per_atom": 0, "cohesive_energy_eV_per_atom": 5.01, "band_gap_eV": 2.8, "gap_is_direct": false, "least_direct_gap_eV": 2.88, "density_g_per_cm3": 4.82, "volume_Å3_per_atom": 13.53, "magnetic_order": "none", "formation_energy_with_spin_orbit_eV_per_atom": -1.844, "band_gap_with_spin_orbit_eV": 2.79, "least_direct_gap_with_spin_orbit_eV": 2.88, "dimensions_of_bonding": 3, "is_polar": true, "nearest_neighbours_Å": {"V–O": 1.65, "Se–O": 1.71, "Tl–O": 2.87}, "neighbours": {"Tl": "9 O (3 at 2.87, 3 at 3.25 and 3 at 3.30 Å) [3 more O at 3.50 Å]", "V": "6 O (2 at 1.65 to 1.66 and 4 at 1.90 to 2.13 Å, the nearest two 103° apart) [VO₆ octahedron, uneven bonds, angles 77 to 103°]", "Se1 and Se2": "3 O at 1.71 to 1.72 Å [SeO₃ trigonal pyramid]", "O1": "2 V at 1.65 and 2.10 Å (143° apart) and 1 Tl at 3.25 Å", "O2": "1 Se at 1.72 Å, 1 V at 1.90 Å (Se–O–V 130°) and 1 Tl at 3.30 Å", "O3": "2 V at 1.66 and 2.13 Å (141° apart) and 1 Tl at 2.87 Å", "O4": "1 Se at 1.71 Å and 1 V at 1.97 Å (Se–O–V 129°)"}, "shortest_distances_of_other_pairs_Å": {"V–V": 3.56, "Tl–V": 3.66}, "lowest_mixture_of_other_formulas": [{"formula": "V2O3(SeO3)2", "space_group": "P2_1/c", "share_of_atoms": 0.481, "formation_energy_eV_per_atom": -1.715, "structure_is_from": "the Materials Project"}, {"formula": "TlVO2(SeO3)", "space_group": "Pna2_1", "share_of_atoms": 0.296, "formation_energy_eV_per_atom": -1.648, "structure_is_from": "the Materials Project"}, {"formula": "TlV3O8", "space_group": "P2_1/m", "share_of_atoms": 0.222, "formation_energy_eV_per_atom": -2.368, "structure_is_from": "the Materials Project"}], "energy_above_that_mixture_meV_per_atom": -16}, "measured": ["Measured at an unlisted temperature: a = 7.125 Å and c = 11.429 Å (Chang et al., Chemistry of Materials, 2009; COD 4001016). The relaxed volume is 3.0% smaller. In the measured cell, the relaxed fractional coordinates put every atom within 0.28 Å of its measured place.", "Measured: volume 13.96 Å³/atom (296 K, diffraction)."], "structure": {"cell": {"a": 7.06, "c": 11.287}, "sites": [["Tl", "2b", "1/3", "2/3", 0.016], ["V", "6c", 0.1233, 0.3343, 0.3615], ["Se", "2a", 0, 0, 0.1363], ["Se", "2b", "1/3", "2/3", 0.5922], ["O", "6c", 0.0797, 0.5396, 0.3354], ["O", "6c", 0.1179, 0.8656, 0.2027], ["O", "6c", 0.1239, 0.8707, 0.8953], ["O", "6c", 0.1983, 0.7828, 0.5268]], "relaxed_in": "r²SCAN+rVV10", "before_relaxation": {"source": "a calculated one from the Materials Project", "space_group": "P6_3", "cell": {"a": 7.095, "c": 11.557}, "sites": [["Tl", "2b", "1/3", "2/3", 0], ["V", "6c", 0.1255, 0.334, 0.3615], ["Se", "2a", 0, 0, 0.1404], ["Se", "2b", "1/3", "2/3", 0.587], ["O", "6c", 0.0802, 0.5398, 0.3368], ["O", "6c", 0.1174, 0.8658, 0.2054], ["O", "6c", 0.1236, 0.8716, 0.8943], ["O", "6c", 0.198, 0.7829, 0.5238]]}}, "notes_on_the_results": {"notes": ["Through its 9 O, Tl shares edges with 6 V, and corners with 3 V and 3 Se. Through its 6 O, V shares edges with 2 Tl, and corners with 1 Tl, 4 V (V–O–V 141 to 143°) and 2 Se. Through its 3 O, Se1 shares corners with 3 Tl and 3 V. Through its 3 O, Se2 shares corners with 3 V.", "The relaxed crystal is itself among the listed phases, one from the Materials Project, and the Materials Project or the COD lists a sample in its space group.", "No moments survive from a start with parallel spins.", "The band gap is indirect, from K to a point near k = (0, 0, 0.33). The least direct gap lies at M. Here k is in the reciprocal axes of the conventional cell."]}, "run_times": {"relaxation_and_ground_state": ["The learned potential PET-OMat, first guess at the structure, which DFT may not use (36 atoms): 10 s on 4 vCPUs (Intel Xeon).", "Our DFT code, r²SCAN+rVV10 single point (36 atoms, 32 k-points, spin-polarised): 25 s on 16 vCPUs (AMD EPYC).", "Our DFT code, r²SCAN+rVV10 single point (36 atoms, 18 k-points): 23 s on 4 vCPUs (AMD EPYC).", "Our DFT code, r²SCAN+rVV10 relaxation, 3 runs (36 atoms): from 12 s (32 k-points, 2 steps) to 24 s (32 k-points, 11 steps) on 16 vCPUs (AMD EPYC), summing to 56 s.", "Our DFT code, r²SCAN+rVV10 single point with band energies, 3 runs (36 atoms, 32 k-points): from 11 s (bands at 9 k-points) to 24 s (bands at 25 k-points) on 16 vCPUs, summing to 56 s.", "Our DFT code, r²SCAN+rVV10+SOC single point with band energies (36 atoms, 18 k-points, bands at 11 k-points): 35 s on 16 vCPUs (AMD EPYC).", "Together these used 48 vCPU-minutes."]}}